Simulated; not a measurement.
{"formula": "Sr3Fe2O8", "space_group": "R-3m", "property": "magnetocrystalline anisotropy and orbital moments", "method": {"name": "r²SCAN with spin–orbit coupling, in the projected form, by second variation", "program": "dft", "known_error": "Our tests hardly cover such a crystal, and so don't give its error. r²SCAN has no unique form for spins that can tilt. On 60 random magnets with small cells, in the DFT code but with older PAW data and coarser k-meshes, the spin–orbit part in its multicollinear form, which we trust less, differed from the projected form's by a median of 21%, and had the other sign for 6. In the projected form, second variation came within 10% of self-consistent runs for 56 of the 58 of those that had both."}, "notes": ["None of the insulators with first-row d³ or high-spin d⁵ ions that we set against measurement had a measured anisotropy over 0.3 meV per magnetic atom. Where the calculated one was larger, PBE and r²SCAN have differed by as much as a factor of two or three.", "The anisotropy is for 0 K, and includes the dipolar energy. We haven't tested the orbital moments against measurements.", "An element's sites are numbered as they come in the structure.", "The remaining notes are on the crystal's structure and ground state.", "In our tests on oxides, the gap in r²SCAN with a U missed measured ones by 0.5 eV on average, and was about as often too wide as too narrow.", "r²SCAN+U can choose the wrong magnetic order, or give one to a crystal that really has none."], "structure": {"cell": {"a": 5.415, "c": 20.92}, "sites": [["Sr", "3a", 0, 0, 0], ["Sr", "6c", 0, 0, 0.2052], ["Fe", "6c", 0, 0, 0.4034], ["O", "6c", 0, 0, 0.3203], ["O", "18h", 0.1668, 0.8332, 0.1025]], "relaxed_in": "r²SCAN+U (U = 2.5 eV on Fe)", "starting_structure": "a calculated one from the Alexandria database"}, "values": {"anisotropy_constant_MJ_per_m3": 0.66, "anisotropy_energy_meV_per_magnetic_atom": 0.36, "easy_axis": "c", "direction_is_clear_of_the_known_error": null, "orbital_moments_μB": {"spins along c": {"Fe": -0.01, "O1": -0.004, "O2": 0.005}, "spins along a": {"Fe": -0.01, "O1": 0.007, "O2": 0.005}}}, "ground_state": {"method": "r²SCAN+U", "program": "dft", "energy_above_hull_meV_per_atom": 156, "magnetic_order": "antiferromagnetic"}, "notes_on_the_results": {"notes": ["In the calculated order, spins are opposed in all of the Fe–Fe pairs at 4.04 Å and in all at 4.29 Å. The real crystal's pattern can be another.", "These values may be far off, even in sign, since it is an insulator whose Fe has 3 of one spin's d orbitals, and none of the other's, over 80% full, but doesn't lie in an octahedron of anions.", "Spin–orbit coupling is added to the collinear state by second variation. In r²SCAN the spin moments within atomic spheres are Fe ±2.09, O1 ±0.21, O2 ±0.09 μB. This calculation leaves out the U, so its moments and gap differ from the ground state's. Without spin–orbit coupling, and on a rough k-mesh, the gap is about 0.4 eV.", "The easy axis comes out as c. Spins at right angles to it, along a, cost 0.363 meV per magnetic atom more, so K = 0.66 MJ/m³, to within about 0.01 from the k-points and their smearing.", "In meV per magnetic atom, the energy along a less that along c is made of +0.366 from spin–orbit coupling in second variation and −0.004 from the dipolar fields between the atoms (without a sample's shape). Half the change in each element's spin–orbit energy is Sr −0.017, Fe +0.361, O +0.018. That splits what two elements cause together equally between them, and would add up to the first part if second order were exact.", "Orbital moments are means over a site's atoms, projected on orthogonalised (Löwdin) atomic orbitals, in second variation, and positive where parallel to the atom's spin.", "The dipolar part is summed over the spin density of the run without spin–orbit coupling. It leaves out each atom's field on itself, taking an atom to be all the points that lie nearest to it. With touching spheres as the atoms, it would be −0.002 meV per magnetic atom, in place of −0.004.", "In its projected form, r²SCAN sees the spin density only along the direction that is being tested, so a tilt of the spins away from that direction has no exchange field.", "The finest k-mesh has 864 points, with a smearing of 0.05 eV. The directions are compared by their free energies at that smearing. The PAW data and the cutoff, of 594 eV, are the defaults of the DFT code."]}, "run_times": {"this_property": ["r²SCAN single point (13 atoms, 108 k-points, spin-polarised): 41 s on 4 vCPUs (Intel Xeon).", "NumPy and SciPy, dipolar sum over the spin density: 25 s on 4 vCPUs (Intel Xeon).", "r²SCAN single point with force-theorem magnetic anisotropy, continued from the converged state (13 atoms, 108 k-points, 864-point k-mesh for the non-self-consistent bands, spin-polarised): 3.2 min on 4 vCPUs (Intel Xeon).", "Together these used 17 vCPU-minutes."]}}